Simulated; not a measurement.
{"formula": "SnS2", "space_group": "R-3m", "property": "band gap under pressure", "method": {"name": "r²SCAN+rVV10, from cells of slightly less and more volume with the shape and atoms relaxed, at 0 K", "program": "dft", "known_error": "In our tests of r²SCAN on nine mostly stiff crystals without moments, the gap's dE/d ln V was on average 1.0 eV from the measured one and its dE/dP 7 meV per GPa, though a soft crystal's error per GPa can be many times that."}, "notes": ["Its molecules, chains or layers are only weakly bound to one another, so the modulus, and any slope per GPa, is rough.", "The slopes leave out spin–orbit coupling, which can change them.", "The remaining notes are on the crystal's structure and ground state.", "The gap in r²SCAN+rVV10 is typically 20 to 30% too narrow, by our tests."], "caution": "Some of these results are doubtful; see the notes after them.", "structure": {"cell": {"a": 3.661, "c": 53.7}, "sites": [["Sn", "3a", 0, 0, 0], ["Sn", "6c", 0, 0, 0.4445], ["S", "6c", 0, 0, 0.1385], ["S", "6c", 0, 0, 0.2494], ["S", "6c", 0, 0, 0.3606]], "relaxed_in": "r²SCAN+rVV10", "starting_structure": "a calculated one from the Materials Cloud three-dimensional crystals database, as copied in the data set Massive Atomic Diversity"}, "values": {"gap_slope_with_pressure_meV_per_GPa": null, "gap_slope_with_log_volume_eV": null, "least_direct_gap_slope_with_log_volume_eV": 0.78, "hydrostatic_bulk_modulus_GPa": 25.2}, "measured": ["Measured on SnS2 (berndtite, P-3m1): bulk modulus 29 GPa (single crystal, isothermal, linear P-V fit to 5 GPa, static compression)."], "ground_state": {"method": "r²SCAN+rVV10", "program": "dft", "energy_above_hull_meV_per_atom": 0, "band_gap_eV": 1.68, "band_gap_with_spin_orbit_eV": 1.68, "magnetic_order": "none"}, "notes_on_the_results": {"notes": ["With 2% less and more volume (steps of 0.02 in ln V), and the shape and atoms relaxed, the pressure changes by +0.57 and −0.44 GPa, which is a bulk modulus of 25.2 GPa. Each 1% of volume changes a by 0.09% and c by 0.82%.", "The r²SCAN+rVV10 gap changes by −73 meV when squeezed and by +60 meV when stretched. Those make no single slope, as the top of the valence bands moves to another k-point when squeezed. The squeezed side alone gives a dE/d ln V of 3.64 eV and the stretched side 2.99, and neither counts as a result.", "The least direct gap changes by −15 meV when squeezed and by +16 meV when stretched, so its dE/d ln V is 0.78 eV and its dE/dP is −31.1 meV per GPa.", "A slope of under 1 eV in the volume is within the method's error, so even its sign is unsure."]}, "run_times": {"this_property": ["r²SCAN+rVV10 relaxation in a fixed cell, 5 runs (9 atoms, 200 k-points): from 5 s (1 step) to 24 s (3 steps) on 16 vCPUs (Intel Xeon), summing to 76 s.", "r²SCAN+rVV10 single point with band energies, 3 runs (9 atoms, 49 k-points): from 9 s (bands at 25 k-points) to 21 s (bands at 26 k-points) on 4 vCPUs (Intel Xeon), summing to 39 s.", "Together these used 23 vCPU-minutes."]}}